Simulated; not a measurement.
{"formula": "Cs2VCl4F2", "space_group": "C2/m", "property": "Bader charges", "method": {"name": "r²SCAN+U+rVV10 (U = 1 eV on V), with Bader's analysis of the density", "program": "our DFT code", "known_error": "In our tests on over 100 crystals, our DFT code's and VASP's mean charges of an element differed by 0.01 e in the median, and by about 0.3 e at most, in perchlorates, where our DFT code's match a calculation with all the electrons."}, "notes": ["A Bader charge is not an oxidation state: in a salt it's usually smaller, and in an alloy it also counts how the atoms share the space.", "Our own script averages the atoms' charges, and gives any maximum of the density on a bond between two like atoms of a non-metal or metalloid to those atoms.", "The remaining notes are on the crystal's structure and ground state.", "In our tests on five chlorides and bromides, the gap in r²SCAN with a U was up to 1.5 eV too narrow. We have tested no fluoride, whose gap may be several eV too narrow.", "r²SCAN+U+rVV10 can choose the wrong magnetic order, or give one to a crystal that really has none.", "A U can give moments to a compound with one d electron that really has none, as it does the metal SrVO₃, and VO₂, whose ions really pair."], "caution": "The crystal's structure or ground state is in some doubt; see the notes after the results.", "structure": {"cell": {"a": 11.602, "b": 7.106, "c": 5.697, "beta": 100.36}, "sites": [["Cs", "4i", 0.3332, 0, 0.669], ["V", "2a", 0, 0, 0], ["Cl", "8j", 0.0924, 0.2352, 0.8095], ["F", "4i", 0.1213, 0, 0.2413]], "relaxed_in": "r²SCAN+U+rVV10 (U = 1 eV on V)", "starting_structure": "a calculated one from the Alexandria database"}, "values": {"mean_charges_e": {"Cs": 0.89, "V": 2.15, "Cl": -0.65, "F": -0.65}, "mean_basin_volumes_Å3": {"Cs": 35.3, "V": 7.7, "Cl": 30.0, "F": 16.3}}, "ground_state": {"method": "r²SCAN+U+rVV10", "program": "our DFT code", "energy_above_hull_meV_per_atom": 2, "magnetic_order": "antiferromagnetic", "kind_of_order_is_decided_in_this_method": false}, "notes_on_the_results": {"notes": ["The remaining notes are on the crystal's structure and ground state.", "The magnetic order is undecided, since the lowest states are too close to rank with confidence.", "The gap depends on the order: in r²SCAN+U+rVV10 and on the same k-points, another state, with a net moment of 1.0 μB per formula unit, has a gap that is 0.06 eV narrower."]}, "run_times": {"this_property": ["Our DFT code, r²SCAN+U+rVV10 single point with Bader charges (18 atoms, 126 k-points, spin-polarised): 52 s on 16 vCPUs (Intel Xeon)."]}}